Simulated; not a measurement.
{"formula": "C14H8Cl2N4O2", "space_group": "C2/m", "property": "refractive index and optical absorption", "method": {"name": "r²SCAN+rVV10 by independent particles, moved to HSE06's gap, without excitons, local fields, phonons or spin–orbit coupling", "program": "dft", "known_error": "In our tests on three crystals of molecules or rare-gas atoms the refractive index was 6 to 9% too high, partly because their relaxed cells are denser than the measured ones."}, "notes": ["Local fields, which are strong in a molecule or a molecular ion, would lower the index most along its bonds, and can halve the birefringence, though they hardly changed a carbonate's.", "The onsets rest on HSE06's gap, which is too narrow in such crystals, and leave out excitons, which lower a real edge and so take back much of that error, or reverse it. In our two tests, that gap lay 0.3 and 0.4 eV above the measured edge of absorption.", "Coordinates of k are in the reciprocal axes of the conventional cell.", "The remaining notes are on the crystal's structure and ground state.", "In a crystal of molecules, the gap in r²SCAN+rVV10 was typically 35 to 45% narrower than by G₀W₀ in our tests."], "values": {"refractive_index_at_long_wavelengths": 1.77, "electronic_permittivity": 3.15, "refractive_index_at_589_nm": 1.82, "refractive_index_at_589_nm_by_polarisation": {"along b": 1.64, "at 19° from c": 1.82, "at 21° from a": 1.97}, "birefringence_at_long_wavelengths": 0.297, "birefringence_at_589_nm": 0.323, "abbe_number": 27, "onset_of_direct_absorption_at_1_per_μm_eV": 4.88, "onset_above_band_gap_eV": 0.26, "onset_of_direct_absorption_at_10_per_μm_eV": 5.24, "direct_absorption_at_589_nm_per_μm": 0, "efficiency_of_an_ideal_solar_cell_0.5_μm_thick_by_direct_absorption_percent": 0.0}, "structure": {"cell": {"a": 18.905, "b": 6.7, "c": 10.677, "beta": 92.76}, "sites": [["C", "4i", 0.03, 0, 0.2824], ["C", "4i", 0.0906, 0, 0.3622], ["C", "4i", 0.0956, 0, 0.112], ["C", "4i", 0.0946, 0, 0.7396], ["C", "4i", 0.1531, 0, 0.3011], ["C", "4i", 0.2235, 0, 0.8645], ["C", "4i", 0.3416, 0, 0.7241], ["C", "4i", 0.3469, 0, 0.8549], ["C", "4i", 0.4058, 0, 0.6673], ["C", "4i", 0.4662, 0, 0.8528], ["C", "8j", 0.1258, 0.1811, 0.7718], ["C", "8j", 0.1916, 0.1814, 0.8357], ["H", "4i", 0.0877, 0, 0.4629], ["H", "4i", 0.0972, 0, 0.0105], ["H", "4i", 0.2917, 0, 0.6704], ["H", "4i", 0.4829, 0, 0.0953], ["H", "8j", 0.0985, 0.3184, 0.7461], ["H", "8j", 0.2187, 0.3187, 0.8611], ["O", "4i", 0.0325, 0, 0.6632], ["O", "4i", 0.2904, 0, 0.9265], ["N", "4i", 0.0315, 0, 0.1584], ["N", "4i", 0.1576, 0, 0.1772], ["N", "4i", 0.4088, 0, 0.9197], ["N", "4i", 0.4685, 0, 0.7281], ["Cl", "4i", 0.2323, 0, 0.3901], ["Cl", "4i", 0.4056, 0, 0.5055]], "relaxed_in": "r²SCAN+rVV10", "starting_structure": "a measured one from the Crystallography Open Database"}, "ground_state": {"method": "r²SCAN+rVV10", "program": "dft", "energy_above_hull_meV_per_atom": 343, "magnetic_order": "none"}, "notes_on_the_results": {"notes": ["Every transition is moved up by 0.90 eV, which makes the least direct gap 4.63 eV, as in HSE06. That is also its band gap, to within 0.02 eV.", "The transition across r²SCAN+rVV10's least direct gap, at the zone-boundary point k = (1, 0, 0), is weak: its Kane energy 2|p|²/m is 0.07 eV, as a mean over polarisations. That is summed over the 2 transitions within about 0.03 eV of the lowest. The first transition at that point whose mean Kane energy is 1 eV or more lies 0.78 eV higher.", "Some polarisation reaches 1 per μm at 4.65 eV, and at 4.90 eV all of them do, a spread of 0.25 eV. The first polarisation lies along b and the last nearly perpendicular to the ab plane, 90° apart.", "Up to 12 eV, the mean ε₂, smoothed by 0.1 eV, has peaks of 8.2 at 6.2 eV and 0.96 at 8.9 eV.", "The remaining notes are on the crystal's structure and ground state.", "Its volume ends 6% smaller than in the measured structure from which it began. The calculation leaves out thermal and zero-point expansion."]}, "run_times": {"this_property": ["HSE06 single point with band energies (60 atoms, 10 k-points, bands at 4 k-points): 21 s on 32 vCPUs (AMD EPYC).", "r²SCAN+rVV10 single point with independent-particle optics (60 atoms, 24 k-points, 12-point k-mesh for the optics, 266 bands, k·p interpolation between the k-points): 26 s on 16 vCPUs (AMD EPYC).", "r²SCAN+rVV10 single point with independent-particle optics (60 atoms, 24 k-points, 1 k-point for the optics, 95 empty bands): 31 s on 16 vCPUs (Intel Xeon).", "Together these used 26 vCPU-minutes."]}}